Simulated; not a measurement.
{"formula": "MnCr2S4", "space_group": "Fd-3m", "property": "sound speeds, the Debye temperature, and rough estimates of the thermal conductivity", "method": {"name": "Christoffel's equation for sound, starting from the crystal as relaxed in r²SCAN+rVV10", "program": "dft", "run_in": "r²SCAN+rVV10", "by_quantity": ["Debye temperature, longitudinal speed of sound, transverse speed of sound: r²SCAN+rVV10, from the elastic constants"], "in_general": "The elastic constants, from strained cells in the ground state's own method, give the speeds and the Debye temperature. Cahill's model gives the conductivity of a glass, and Slack's formula a rough one for the crystal, with no scattering calculated and the anharmonicity guessed from Poisson's ratio. In our test on 51 measured crystals, with r²SCAN's elastic constants, Slack's was typically off by a factor of 2.6, either way. The ground state's own program gives the stresses. Our own scripts fit the elastic constants to them, and apply the published formulas."}, "values": {"longitudinal_sound_speed_of_a_polycrystal_in_km/s": 6.11, "shear_sound_speed_of_a_polycrystal_in_km/s": 3.12, "Debye_mean_of_the_sound_speeds_in_km/s": 3.48, "highest_sound_speed_in_any_direction_in_km/s": 6.35, "lowest_sound_speed_in_any_direction_in_km/s": 2.67, "acoustic_impedance_of_a_polycrystal_in_MRayl": 22.9, "Debye_temperature_from_the_elastic_constants_in_K": 394, "least_lattice_thermal_conductivity_at_300_K_by_Cahill's_model_in_W/(m_K)": 0.87, "lattice_thermal_conductivity_at_300_K_by_Slack's_formula_in_W/(m_K)": 3.1}, "structure": {"origin_choice": 2, "cell": {"a": 10.065}, "sites": [["Mn", "8a", 0.125, 0.125, 0.125], ["Cr", "16d", 0.5, 0.5, 0.5], ["S", "32e", 0.261, 0.261, 0.261]], "relaxed_in": "r²SCAN+rVV10", "starting_structure": "a measured one from the Crystallography Open Database"}, "notes_on_the_results": {"notes": ["Sound, from the elastic constants by the DFT code's r²SCAN+rVV10: in a polycrystal 6.11 km/s lengthwise and 3.12 in shear, from a bulk modulus of 91.2 GPa, a shear modulus of 36.4 GPa and a density of 3.74 g/cm³. Its acoustic impedance is 22.9 MRayl.", "The three waves' speeds in km/s are 5.82, 3.46 and 3.46 along a. Over all directions they range from 2.67 to 6.35.", "Debye temperature: 394 K, from a mean speed of 3.48 km/s, which is over the single crystal's directions and weights the slowest waves most.", "Cahill's model gives 0.87 W/(m K) at 300 K for the conductivity that its lattice would have as a glass, which is roughly the least that it could have.", "Slack's formula gives 3.1 W/(m K) at 300 K, for 14 atoms in the primitive cell and a Grüneisen parameter of 1.93, which is only guessed from Poisson's ratio, 0.32. No scattering of phonons was calculated."]}, "run_times": {"this_calculation": ["r²SCAN+rVV10 relaxation in a fixed cell for the elastic constants, 3 runs (14 atoms, 4×4×4 k-mesh, spin-polarised): from 14 s to 17 s (both of those: 4 steps) on 16 vCPUs (AMD EPYC), summing to 45 s."]}}